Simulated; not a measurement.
{"material": "amorphous SiO₂/largely crystalline HfO₂ with an oxide layer of 50% Ac and 50% Hg", "family": "dipole layers between amorphous silica and largely crystalline hafnia", "design": {"dopant": "Hg", "codopant": "Ac", "share": 50}, "added_cations_1e14_per_cm2": {"Ac": 3.63, "Hg": 3.63}, "method": "Learned potentials made this structure. NEP89 quenched the two films, and PET-MAD relaxed them, and then, with every mass set to 25 u, melted the middle of the stack at 5000 K, held it at 3200 K for 4.5 ps, cooled it to 1400 K in 9 ps and then to 100 K, and relaxed it. r²SCAN at 500 eV (PAW, Γ point, dipole correction) then relaxed it for up to 12 steps, towards 0.12 eV/Å. Atoms tagged 0 stayed where the potentials put them, and those tagged 2 moved as one body. The undoped stacks' and crystalline oxides' values were calculated beforehand in the DFT code, with the same PAW files. A threshold shift is the vacuum step of a blank, which is the same stack with a layer of HfO₂, less this stack's.", "check_against_measurements": "This method missed its check: for six elements, differences between mean shifts were 0.32 V off, where 0.25 was allowed and predicting no change gives 0.44. That supports a large change's direction, and not its size. The other quantities are unchecked. No measured shift was compared for Ac. No measured shift was compared for Hg.", "limits": "There is no silicon channel, gate metal or fixed charge, and the layer was put at the interface by hand. The potentials have no explicit long-range electrostatics. PET-MAD's energies favour large dipoles more than r²SCAN's do, so it probably exaggerates differences between layers. The slab's free faces can set its gap. The melt's height is fixed by an assumed volume for each oxide, which the added thickness mostly repeats.", "note": "This is one small glass. Its step scatters from glass to glass by 0.6 to 1.2 V, depending on the layer, so only the mean of many is a prediction. A state's shares are as the DFT code divides it among the atoms, and another division would give other shares.", "zero_of_the_shifts": "The blank only adds HfO₂ to HfO₂, which should shift nothing, yet its vacuum step lies 0.26 ± 0.05 V from that of the stack with no layer, for an unknown cause. So the zero of these shifts is unsure by about that much, and those from the blank were mostly more negative than the measured ones.", "left_out_of_the_mean_because": "the gap was under 0.2 eV", "r2SCAN": {"vacuum_step_hafnia_less_silica_eV": 1.661, "slab_gap_eV": 0.071, "highest_filled_state_shares": {"Si": 0.0, "O": 0.95, "Hf": 0.05, "Ac": 0.0, "Hg": 0.0}, "lowest_empty_state_shares": {"Si": 0.02, "O": 0.56, "Hf": 0.01, "Ac": 0.01, "Hg": 0.41}, "threshold_shift_V": -2.057, "largest_force_left_eV_per_angstrom": 0.861, "dopants": {"Ac": {"effective_coordination_number": 5.97, "oxygen_bond_angstrom": 2.541, "share_of_its_oxygens_on_Si": 0.58, "share_of_its_oxygens_on_Hf": 0.5}, "Hg": {"effective_coordination_number": 2.66, "oxygen_bond_angstrom": 2.168, "share_of_its_oxygens_on_Si": 0.5, "share_of_its_oxygens_on_Hf": 0.5}}, "Si_O_Si_bridges": 42, "oxygens_on_one_Si": 12, "O_O_bonds": 0}, "structure_from_the_learned_potentials": {"cell_angstrom": [10.5, 10.5, 30.0], "elements": "Si O O Si Si Si Si O O Si Si O Si O O O O O O Si O O Si O O O O Si O Si O Si O O O O O O Si O O O Si O Si O Si Si O Si O Si Si O O Si O O O O O O O Si O Si O O O O O O O O O O Hf O O O O O O Hf Hf O Hf Hf Hf Hf O Hf O O Hf Hf Hf O O O O O O Hf Hf O O O O O O O Hf O O Hf O O O O O Hf O Hf O O O O O O O Hf O Hf O Hf Hf O O O Hf O Hf Hf Ac Hg O Hg O Ac Hg O Ac O O O Hg O O Ac O O", "tags": "111001111100101010001101100110101000101010111000011100101001101101110101111211211211111112111211211121221121112122111221211122121221121121112211111111111111111111", "positions_angstrom": [[10.49, 0.02, 13.637], [4.15, 4.453, 10.519], [3.211, 8.118, 11.472], [3.596, 3.694, 6.41], [5.059, 10.08, 8.23], [9.065, 4.99, 15.817], [2.184, 5.547, 13.758], [9.9, 10.428, 12.097], [9.337, 9.998, 14.668], [1.799, 7.329, 11.359], [6.963, 6.134, 7.998], [6.933, 4.547, 8.288], [0.274, 9.94, 10.827], [4.485, 0.013, 5.02], [1.055, 0.338, 16.651], [4.47, 0.942, 7.534], [1.677, 0.239, 10.818], [0.477, 1.61, 7.677], [4.698, 9.013, 7.082], [1.615, 8.083, 6.869], [3.602, 5.341, 13.007], [10.186, 5.806, 9.129], [4.222, 6.594, 6.363], [0.214, 4.337, 11.25], [0.235, 1.674, 13.899], [10.227, 4.294, 7.019], [6.672, 10.283, 8.397], [4.339, 9.194, 11.05], [5.403, 3.464, 12.663], [5.058, 1.201, 6.017], [7.987, 3.627, 10.596], [3.952, 9.093, 5.619], [9.98, 10.377, 9.496], [4.401, 7.62, 5.082], [2.312, 8.982, 5.66], [0.42, 6.954, 6.797], [1.348, 6.646, 12.804], [8.428, 6.353, 7.295], [4.286, 3.233, 9.467], [5.656, 6.439, 7.106], [0.615, 8.353, 10.934], [4.059, 3.789, 7.958], [2.889, 1.16, 11.284], [3.342, 2.029, 10.024], [7.22, 3.26, 9.206], [4.502, 2.638, 5.566], [7.608, 0.792, 7.498], [0.862, 3.185, 7.494], [8.03, 2.126, 8.369], [6.668, 7.174, 11.033], [4.119, 0.347, 16.083], [0.829, 4.944, 9.934], [9.959, 5.845, 7.536], [2.048, 3.235, 6.394], [8.04, 7.321, 11.843], [10.395, 0.1, 7.931], [6.833, 6.927, 9.423], [1.39, 3.783, 8.921], [3.802, 5.15, 5.762], [4.216, 9.65, 9.512], [4.087, 0.129, 11.846], [8.996, 0.065, 7.069], [3.431, 8.149, 16.124], [4.769, 4.76, 12.0], [0.916, 9.347, 7.67], [1.599, 2.573, 13.848], [5.78, 2.595, 9.563], [1.283, 4.167, 13.705], [6.688, 1.162, 6.182], [1.924, 6.122, 10.299], [2.917, 7.122, 7.278], [5.85, 5.96, 11.761], [3.732, 7.802, 21.374], [8.82, 0.28, 17.839], [1.301, 9.657, 13.863], [6.87, 0.281, 24.98], [7.949, 3.62, 19.711], [2.534, 2.074, 12.578], [8.8, 6.058, 23.34], [3.852, 10.404, 20.924], [4.053, 2.451, 20.946], [10.064, 4.017, 22.599], [6.379, 9.172, 16.187], [5.886, 3.979, 17.386], [2.644, 9.015, 19.961], [1.004, 6.404, 17.985], [2.625, 1.537, 16.989], [5.428, 6.744, 20.176], [0.395, 2.376, 21.617], [5.397, 5.858, 23.85], [6.587, 5.107, 19.27], [5.69, 2.378, 22.212], [8.802, 3.949, 14.558], [3.71, 9.449, 23.808], [7.575, 9.284, 19.156], [10.484, 5.948, 22.03], [7.736, 7.636, 22.634], [1.186, 0.473, 20.675], [7.645, 3.008, 17.949], [3.315, 0.068, 18.471], [6.782, 4.859, 24.824], [2.229, 6.112, 15.236], [0.502, 7.558, 23.104], [5.63, 9.9, 23.79], [4.679, 9.258, 17.393], [6.873, 8.325, 20.844], [7.544, 2.724, 22.89], [1.122, 7.955, 20.728], [3.489, 7.801, 18.601], [6.513, 2.368, 20.292], [2.122, 2.521, 22.725], [0.903, 9.079, 18.505], [2.874, 0.592, 22.552], [6.195, 7.928, 23.96], [3.982, 5.35, 20.115], [10.242, 7.413, 19.268], [4.854, 5.581, 16.852], [6.515, 0.313, 22.173], [4.756, 4.144, 22.827], [5.974, 7.945, 18.548], [3.643, 6.589, 24.352], [3.117, 4.248, 21.491], [9.894, 5.356, 19.849], [0.062, 0.456, 18.782], [8.678, 9.315, 23.251], [10.022, 0.849, 22.695], [1.476, 3.74, 20.405], [9.034, 2.445, 24.929], [7.28, 1.062, 13.614], [1.97, 5.684, 22.317], [4.59, 1.335, 23.376], [0.753, 4.21, 18.518], [9.27, 7.444, 21.202], [8.312, 0.973, 23.81], [6.037, 0.017, 18.622], [10.317, 9.339, 21.978], [8.436, 4.1, 24.025], [6.252, 6.159, 22.024], [9.35, 9.771, 20.156], [6.199, 2.812, 15.787], [2.593, 7.716, 23.108], [1.588, 9.648, 22.856], [4.758, 1.268, 19.493], [3.019, 6.194, 17.175], [4.96, 1.643, 14.228], [7.662, 2.225, 12.04], [9.924, 4.135, 16.909], [7.038, 7.243, 16.39], [7.576, 5.285, 16.478], [8.502, 1.757, 15.976], [4.746, 8.366, 14.316], [4.443, 2.545, 17.978], [0.773, 8.521, 15.959], [2.57, 2.407, 15.114], [8.728, 7.951, 18.133], [5.801, 8.567, 11.236], [7.289, 9.19, 13.731], [2.438, 4.313, 17.502], [9.655, 6.351, 15.131], [9.284, 5.415, 12.702], [9.615, 2.446, 19.975], [1.108, 2.179, 18.257]]}, "structure_after_r2SCAN": {"cell_angstrom": [10.5, 10.5, 30.0], "elements": "Si O O Si Si Si Si O O Si Si O Si O O O O O O Si O O Si O O O O Si O Si O Si O O O O O O Si O O O Si O Si O Si Si O Si O Si Si O O Si O O O O O O O Si O Si O O O O O O O O O O Hf O O O O O O Hf Hf O Hf Hf Hf Hf O Hf O O Hf Hf Hf O O O O O O Hf Hf O O O O O O O Hf O O Hf O O O O O Hf O Hf O O O O O O O Hf O Hf O Hf Hf O O O Hf O Hf Hf Ac Hg O Hg O Ac Hg O Ac O O O Hg O O Ac O O", "tags": "111001111100101010001101100110101000101010111000011100101001101101110101111211211211111112111211211121221121112122111221211122121221121121112211111111111111111111", "positions_angstrom": [[10.731, 0.01, 13.611], [4.23, 4.516, 10.463], [3.225, 8.122, 11.472], [3.596, 3.694, 6.41], [5.059, 10.08, 8.23], [9.304, 4.905, 15.676], [2.239, 5.535, 13.712], [10.018, 10.45, 12.1], [9.601, 9.97, 14.651], [1.81, 7.327, 11.331], [6.963, 6.134, 7.998], [6.933, 4.547, 8.288], [0.323, 9.952, 10.799], [4.485, 0.013, 5.02], [1.261, 0.34, 16.554], [4.47, 0.942, 7.534], [1.728, 0.243, 10.7], [0.477, 1.61, 7.677], [4.698, 9.013, 7.082], [1.615, 8.083, 6.869], [3.661, 5.39, 12.92], [10.18, 5.79, 9.133], [4.222, 6.594, 6.363], [0.344, 4.291, 11.245], [0.39, 1.66, 13.875], [10.227, 4.294, 7.019], [6.672, 10.283, 8.397], [4.302, 9.239, 11.054], [5.486, 3.489, 12.583], [5.058, 1.201, 6.017], [8.036, 3.608, 10.597], [3.952, 9.093, 5.619], [9.978, 10.38, 9.493], [4.401, 7.62, 5.082], [2.312, 8.982, 5.66], [0.42, 6.954, 6.797], [1.396, 6.629, 12.761], [8.428, 6.353, 7.295], [4.331, 3.256, 9.457], [5.656, 6.439, 7.106], [0.647, 8.36, 10.877], [4.059, 3.789, 7.958], [2.892, 1.2, 11.216], [3.376, 2.051, 9.958], [7.247, 3.264, 9.222], [4.502, 2.638, 5.566], [7.608, 0.792, 7.498], [0.862, 3.185, 7.494], [8.03, 2.126, 8.369], [6.642, 7.264, 11.036], [4.327, 0.274, 15.926], [0.864, 4.956, 9.921], [9.959, 5.845, 7.536], [2.048, 3.235, 6.394], [8.003, 7.538, 11.874], [10.395, 0.1, 7.931], [6.826, 6.967, 9.436], [1.39, 3.783, 8.921], [3.802, 5.15, 5.762], [4.233, 9.592, 9.494], [4.088, 0.18, 11.795], [8.996, 0.065, 7.069], [3.469, 8.102, 16.167], [4.844, 4.779, 11.958], [0.916, 9.347, 7.67], [1.726, 2.584, 13.817], [5.809, 2.593, 9.557], [1.361, 4.161, 13.698], [6.688, 1.162, 6.182], [1.953, 6.158, 10.229], [2.917, 7.122, 7.278], [5.92, 6.016, 11.771], [3.994, 7.796, 21.176], [9.055, 0.232, 17.714], [1.551, 9.656, 13.709], [7.146, 0.245, 24.775], [8.24, 3.64, 19.57], [2.561, 2.162, 12.453], [9.075, 6.021, 23.135], [4.165, 10.378, 20.721], [4.322, 2.426, 20.732], [10.34, 3.981, 22.394], [6.273, 8.86, 15.219], [6.124, 3.905, 17.239], [2.902, 9.008, 19.812], [1.286, 6.312, 17.929], [2.859, 1.518, 16.903], [5.743, 6.731, 19.906], [0.663, 2.367, 21.466], [5.673, 5.821, 23.645], [6.862, 5.114, 19.11], [5.96, 2.36, 22.027], [8.956, 3.891, 14.412], [3.986, 9.412, 23.603], [7.907, 9.248, 18.838], [10.759, 5.895, 21.848], [8.012, 7.599, 22.429], [1.485, 0.385, 20.455], [7.929, 3.031, 17.794], [3.616, 0.001, 18.297], [7.058, 4.822, 24.619], [2.433, 6.087, 15.177], [0.778, 7.522, 22.899], [5.906, 9.864, 23.585], [4.92, 9.254, 17.23], [7.164, 8.288, 20.513], [7.819, 2.688, 22.686], [1.394, 7.879, 20.543], [3.896, 7.789, 18.49], [6.792, 2.329, 20.088], [2.397, 2.484, 22.52], [1.212, 8.999, 18.326], [3.15, 0.556, 22.348], [6.471, 7.892, 23.755], [4.24, 5.346, 19.841], [10.472, 7.37, 19.129], [5.073, 5.494, 16.645], [6.791, 0.277, 21.968], [5.031, 4.108, 22.622], [6.368, 7.957, 18.082], [3.919, 6.552, 24.147], [3.414, 4.25, 21.273], [10.046, 5.275, 19.645], [0.352, 0.388, 18.619], [8.954, 9.278, 23.046], [10.298, 0.813, 22.49], [1.726, 3.754, 20.255], [9.31, 2.408, 24.724], [7.372, 0.785, 13.424], [2.246, 5.647, 22.113], [4.866, 1.298, 23.172], [0.964, 4.114, 18.401], [9.537, 7.382, 21.019], [8.588, 0.937, 23.606], [6.331, -0.025, 18.23], [10.59, 9.292, 21.813], [8.712, 4.064, 23.82], [6.469, 6.185, 21.774], [9.675, 9.613, 19.924], [6.402, 2.777, 15.636], [2.869, 7.68, 22.903], [1.864, 9.611, 22.651], [5.104, 1.217, 19.335], [3.242, 6.064, 17.158], [5.102, 1.573, 14.121], [7.774, 2.132, 11.99], [10.215, 4.044, 16.694], [7.085, 7.068, 16.0], [7.851, 5.235, 16.388], [8.697, 1.718, 15.865], [4.251, 8.144, 14.179], [4.708, 2.477, 17.84], [0.845, 8.444, 15.925], [2.78, 2.367, 14.998], [9.09, 7.922, 17.792], [5.763, 8.628, 11.359], [7.868, 9.058, 13.366], [2.669, 4.186, 17.35], [9.858, 6.252, 14.939], [9.31, 5.351, 12.618], [9.904, 2.447, 19.771], [1.421, 2.116, 18.205]]}, "run_times": ["melt and quench of 2 cells with the learned potential PET-MAD, 64 runs (162 atoms): 2,187 to 12,971 s each on 4 vCPUs (AMD EPYC, Intel Xeon).", "r²SCAN relaxation, 117 runs (162 atoms): 395 to 4,771 s each on 16 vCPUs (AMD EPYC, Intel Xeon).", "HSE06 single point (162 atoms): 1,364 s on 16 vCPUs (AMD EPYC)."]}